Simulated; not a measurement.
{"formula": "Sr2Ca", "space_group": "I4/mmm", "property": "Bader charges", "method": {"name": "r²SCAN, with Bader's analysis of the density", "program": "our DFT code", "known_error": "In our tests on over 100 crystals, our DFT code's and VASP's mean charges of an element differed by 0.01 e in the median, and by about 0.3 e at most, in perchlorates, where our DFT code's match a calculation with all the electrons."}, "notes": ["A Bader charge is not an oxidation state: in a salt it's usually smaller, and in an alloy it also counts how the atoms share the space.", "Our own script averages the atoms' charges, and gives any maximum of the density on a bond between two like atoms of a non-metal or metalloid to those atoms.", "Electrons between the atoms, as in an electride, count as an atom's unless the density has a maximum there."], "caution": "The crystal's structure or ground state is in some doubt; see the notes after the results.", "structure": {"cell": {"a": 4.223, "c": 17.523}, "sites": [["Sr", "4e", 0, 0, 0.3393], ["Ca", "2a", 0, 0, 0]], "relaxed_in": "r²SCAN", "starting_structure": "a calculated one from the Alexandria database"}, "values": {"mean_charges_e": {"Sr": 0.43, "Ca": -0.85}, "mean_basin_volumes_Å3": {"Sr": 45.1, "Ca": 66.1}}, "ground_state": {"method": "r²SCAN", "program": "our DFT code", "energy_above_hull_meV_per_atom": 26, "magnetic_order": "ferromagnetic", "kind_of_order_is_decided_in_this_method": false}, "notes_on_the_results": {"notes": ["The remaining notes are on the crystal's structure and ground state.", "The crystal lies 26 meV per atom above another structure of this formula, one from our own calculations in space group P-3m1.", "The magnetic order is undecided, since no order with opposed spins was tried. DFT often gives a metal weak moments that the real one lacks, so this one's may not be real."]}, "run_times": {"this_property": ["Our DFT code, r²SCAN single point with Bader charges (3 atoms, 1,600 k-points, spin-polarised): 59 s on 4 vCPUs (AMD EPYC)."]}}